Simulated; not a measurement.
{"formula": "Y3MgRhIr2Sn2", "space_group": "Amm2", "property": "relaxed structure and formation energy", "method": {"name": "r²SCAN", "program": "our DFT code", "known_error": "On alloys and other crystals with few anions or none in our tests, it missed measured formation enthalpies by 0.05 eV per atom and volumes by 1.5% on average. Its competing phases and elements may have used any of our builds. Put on one zero, their energies agreed within 0.13 meV per atom in nine of ten, but about one magnetic run in fifty ended in another state."}, "notes": ["A learned potential took the relaxation's first steps, and DFT finished it. No distortion of lower symmetry was looked for, except any that an order of spins or orbitals brings, so the crystal may be unstable against one.", "The values with spin–orbit coupling rest on a further run, with no atom moved. All the others leave it out. In our tests on six compounds, our DFT code and VASP differed by 0.01 eV per atom on average in the coupling's effect on the formation energy.", "The hull is built from a list of measured and predicted phases of these elements, in the same method. Most of those were relaxed by a learned potential and then loosely by DFT, which in a few left the potential's cell as it was.", "In our tests the cohesive energies of 22 transition metals missed by 0.4 eV per atom on average, and a compound carries its elements' errors in proportion.", "The states at the Fermi level are averaged over about 0.1 eV.", "A label such as Y1 counts that element's sites, in the structure's order.", "Our list of phases has no other structure of this formula, so none was compared.", "r²SCAN puts grey tin, the reference for Sn, about 0.1 eV per atom too far below white tin, the metal (against the real difference in Mehl et al., arXiv:2010.07168). So a metal's formation energy can be about 0.1 eV too high for each Sn atom, as our fit to measured intermetallics also finds, with a wide scatter. That changes its energy above the hull only where elemental Sn is a competing phase."], "values": {"formation_energy_eV_per_atom": -0.838, "energy_above_hull_meV_per_atom": 25, "cohesive_energy_eV_per_atom": 5.31, "band_gap_eV": 0.0, "states_at_fermi_level_per_eV_per_atom": 0.49, "unenhanced_sommerfeld_coefficient_mJ_per_K2_per_mol_of_atoms": 1.16, "density_g_per_cm3": 8.94, "volume_Å3_per_atom": 20.96, "magnetic_order": "none", "formation_energy_with_spin_orbit_eV_per_atom": -0.826, "band_gap_with_spin_orbit_eV": 0.0, "states_at_fermi_level_with_spin_orbit_per_eV_per_atom": 0.49, "dimensions_of_bonding": 3, "is_polar": true, "nearest_neighbours_Å": {"Rh–Sn": 2.71, "Mg–Rh": 2.77, "Mg–Ir": 2.8, "Y–Rh": 2.93, "Y–Ir": 2.95}, "neighbours": {"Y1": "1 Rh at 2.93 Å, 4 Ir at 2.95 Å, 2 Mg at 3.27 Å and 4 Sn at 3.33 Å", "Y2": "4 Ir (2 at 2.99 and 2 at 3.05 Å), 1 Rh at 3.08 Å, 4 Sn (2 at 3.16 and 2 at 3.29 Å) and 2 Mg at 3.33 Å", "Mg": "2 Rh at 2.77 Å, 2 Ir at 2.80 Å, 2 Sn at 3.18 Å and 6 Y (2 at 3.27 and 4 at 3.33 Å)", "Rh": "4 Sn at 2.71 Å, 2 Mg at 2.77 Å and 3 Y (1 at 2.93 and 2 at 3.08 Å)", "Ir": "1 Mg at 2.80 Å, 2 Sn at 2.81 and 2.83 Å and 6 Y (2 at 2.95, 2 at 2.99 and 2 at 3.05 Å)", "Sn": "2 Rh at 2.71 Å, 2 Ir at 2.81 and 2.83 Å, 6 Y (2 at 3.16, 2 at 3.29 and 2 at 3.33 Å), 1 Mg at 3.18 Å and 1 Sn at 3.26 Å"}, "shortest_distances_of_other_pairs_Å": {"Y–Y": 3.78}, "lowest_mixture_of_other_formulas": [{"formula": "Y3RhIr2Sn3", "space_group": "P-62m", "share_of_atoms": 0.5, "formation_energy_eV_per_atom": -0.932, "structure_is_from": "OQMD"}, {"formula": "YMgIr", "space_group": "Pnma", "share_of_atoms": 0.333, "formation_energy_eV_per_atom": -0.714, "structure_is_from": "OQMD"}, {"formula": "YRhSn", "space_group": "P-62m", "share_of_atoms": 0.167, "formation_energy_eV_per_atom": -0.951, "structure_is_from": "the Materials Project"}], "energy_above_that_mixture_meV_per_atom": 25}, "structure": {"cell": {"a": 4.003, "b": 12.688, "c": 7.426}, "sites": [["Y", "2a", 0, 0, 0], ["Y", "4d", 0, 0.2085, 0.3926], ["Mg", "2b", 0.5, 0, 0.3487], ["Rh", "2a", 0, 0, 0.6059], ["Ir", "4e", 0.5, 0.1622, 0.0933], ["Sn", "4e", 0.5, 0.1286, 0.7162]], "relaxed_in": "r²SCAN", "before_relaxation": {"source": "a calculated one from the Open Quantum Materials Database", "space_group": "Amm2", "cell": {"a": 4.001, "b": 12.835, "c": 7.449}, "sites": [["Y", "2a", 0, 0, 0], ["Y", "4d", 0, 0.2075, 0.3911], ["Mg", "2b", 0.5, 0, 0.3442], ["Rh", "2a", 0, 0, 0.6009], ["Ir", "4e", 0.5, 0.1646, 0.0925], ["Sn", "4e", 0.5, 0.1275, 0.7169]]}}, "notes_on_the_results": {"notes": ["The formation energy is relative to hcp Y (ferromagnetic in r²SCAN, unlike the real metal; the moments lower that metal by about 40 meV per Y atom), hcp Mg, fcc Rh, fcc Ir and grey Sn.", "No lower state came from starting with parallel spins."]}, "run_times": {"relaxation_and_ground_state": ["The learned potential PET-MAD, first guess at the structure, which DFT may not use (9 atoms): 12 s on 4 vCPUs (AMD EPYC).", "Our DFT code, r²SCAN single point, 5 runs (9 atoms): from 17 s (180 k-points, light settings) to 30 s (180 k-points, spin-polarised, light settings) on 4 vCPUs (AMD EPYC), summing to 2.1 min.", "Our DFT code, r²SCAN relaxation, 2 runs (9 atoms): 14 s (225 k-points, 5 steps) and 33 s (480 k-points, 7 steps) on 16 vCPUs (AMD EPYC).", "Our DFT code, r²SCAN single point with band energies (9 atoms, 240 k-points, bands at 205 k-points): 21 s on 16 vCPUs (AMD EPYC).", "Our DFT code, r²SCAN single point with density of states (9 atoms, 96 k-points, 768-point k-mesh for the density of states): 36 s on 4 vCPUs (AMD EPYC).", "Our DFT code, r²SCAN+SOC single point with density of states (9 atoms, 96 k-points, 768-point k-mesh for the density of states): 38 s on 16 vCPUs (AMD EPYC).", "Together these used 40 vCPU-minutes."]}}